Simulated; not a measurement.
{"formula": "Ba12Ga7O", "space_group": "R-3", "property": "a calculation that gave no result", "of": {"calculation": "a calculation under pressure"}, "method": {"name": "a calculation under pressure, for the crystal as relaxed in r²SCAN", "program": "The DFT code for the ground state"}, "notes": ["The remaining notes are on the crystal's structure and ground state.", "r²SCAN can give a metal moments that are too large, or that the real one lacks, and can choose the wrong order."], "caution": "The crystal's structure or ground state is in some doubt; see the notes after the results.", "structure": {"cell": {"a": 16.418, "c": 10.04}, "sites": [["Ba", "18f", 0.0224, 0.8753, 0.6631], ["Ba", "18f", 0.0292, 0.7695, 0.0634], ["Ga", "3a", 0, 0, 0], ["Ga", "18f", 0.0242, 0.5623, 0.0832], ["O", "3b", 0, 0, 0.5]], "relaxed_in": "r²SCAN", "starting_structure": "a calculated one from the Alexandria database"}, "ground_state": {"method": "r²SCAN", "program": "dft", "energy_above_hull_meV_per_atom": 76, "magnetic_order": "ferromagnetic", "kind_of_order_is_decided_in_this_method": false}, "notes_on_the_results": {"notes": ["A strained cell's calculation didn't finish.", "The remaining notes are on the crystal's structure and ground state.", "In its magnetic order, a distortion strains the crystal by up to 0.4% and shifts atoms by up to 0.08 Å, which is averaged out in the structure that is given."]}, "run_times": {"this_calculation": ["r²SCAN relaxation in a fixed cell (40 atoms, 75 k-points, spin-polarised, 4 steps): 27 min on 16 vCPUs (Intel Xeon).", "r²SCAN relaxation in a fixed cell, with its SCF unconverged, 2 runs (40 atoms, 75 k-points, spin-polarised): 50 min to 2.0 h each on 16 vCPUs (Intel Xeon).", "r²SCAN relaxation in a fixed cell, out of memory (40 atoms, 75 k-points, spin-polarised): 11 s on 32 vCPUs (Intel Xeon).", "Together these used 53 vCPU-hours."]}}